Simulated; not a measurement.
{"formula": "CsCeMnSe3", "space_group": "Cmcm", "property": "altermagnetism and spin splitting", "method": {"name": "r²SCAN+rVV10", "program": "dft", "known_error": "Its classing of a given order agreed with a second analysis for all 137 antiferromagnets in our tests, so it is as sure as the calculated order and structure."}, "notes": ["These values belong to the calculated collinear order, which may well not be the real one, and another order would have others.", "The remaining notes are on the crystal's structure and ground state.", "r²SCAN leaves the 4f electron of trivalent Ce at the Fermi level, which can make an insulator a metal. A partly filled 4f shell has several states in r²SCAN, and a calculation can end in one that is up to 0.1 eV per atom above the lowest.", "r²SCAN+rVV10 can choose the wrong magnetic order, or give one to a crystal that really has none."], "caution": "The crystal's structure or ground state is in some doubt; see the notes after the results.", "values": {"is_altermagnet": false, "largest_spin_moment_within_a_sphere_μB": 4.17, "best_other_order_less_best_altermagnet_meV_per_magnetic_atom": -12}, "structure": {"cell": {"a": 4.327, "b": 15.618, "c": 11.451}, "sites": [["Cs", "4c", 0, 0.2604, 0.25], ["Ce", "4a", 0, 0, 0], ["Mn", "4c", 0, 0.5396, 0.25], ["Se", "4c", 0, 0.9478, 0.25], ["Se", "8f", 0, 0.3778, 0.5639]], "relaxed_in": "r²SCAN+rVV10", "starting_structure": "a calculated one from the Open Quantum Materials Database"}, "ground_state": {"method": "r²SCAN+rVV10", "program": "dft", "energy_above_hull_meV_per_atom": 6, "magnetic_order": "antiferromagnetic"}, "notes_on_the_results": {"notes": ["In the calculated order, Mn spins are opposed in all of the Mn–Mn pairs at 4.33 Å and in none at 5.86 Å. In the calculated order, Ce spins are opposed in all of the Ce–Ce pairs at 4.33 Å and in all at 5.73 Å. The real crystal's pattern can be another.", "It isn't an altermagnet, since a translation takes one spin's atoms to the other's, which makes the two spins' bands the same at every k-point. Of the orders that were searched, the best altermagnet lies 12 meV per Ce or Mn atom higher. That compares the best order of each sort on the structure and k-points of the search's rougher runs, and so leaves out what each gains by relaxing.", "The remaining notes are on the crystal's structure and ground state.", "Beside the open 4f shell of trivalent Ce, the gap in r²SCAN+rVV10 usually opens at the 4f levels, and one of this size was typically a third of HSE06's in our tests."]}}